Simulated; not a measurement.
{"formula": "Cr5(PO4)4", "space_group": "P-1", "property": "effective masses", "method": {"name": "r²SCAN+U without spin–orbit coupling or phonons, as the bare bands' conductivity masses, averaged over each edge's carriers at 300 K", "program": "The DFT code and BoltzTraP2 26.3.1"}, "notes": ["A carrier's mass is the harmonic mean over directions.", "The distance to the next band is the least at one k-point, among the states within 0.1 eV of the edge.", "A density-of-states mass is that of one band with both spins which would hold as many carriers.", "The moments are held in their order, which a real crystal may have lost at 300 K. Another order, even of nearly the same energy, can halve or double a heavy mass.", "Values are capped at 50 mₑ. A heavier mass is only rough, and the interpolation's noise can make it far too light.", "These masses can depend strongly on the U, and with the same U two codes differed by a quarter in one of our tests. Real carriers in such a crystal may hop as small polarons, which are left out.", "Coordinates of k are in the reciprocal axes of the conventional cell.", "The remaining notes are on the crystal's structure and ground state.", "In our tests on oxides, the gap in r²SCAN with a U missed measured ones by 0.5 eV on average, and was about as often too wide as too narrow.", "r²SCAN+U can choose the wrong magnetic order, or give one to a crystal that really has none."], "caution": "Some of these results are doubtful; see the notes after them.", "values": {"electron_mass_mₑ": "over 50", "electron_masses_by_direction_mₑ": {"at 19° from b": "over 50", "at 21° from [10−1]": "over 50", "at 18° from [111]": "over 50"}, "electron_density_of_states_mass_mₑ": 25, "effective_density_of_conduction_states_at_300_K_per_cm3": 3.1e+21, "conduction_bottom_at": "near k = (0.17, −0.37, 0.07)", "distance_to_the_next_conduction_band_of_its_spin_eV": 0.09, "distance_to_the_conduction_bottom_of_the_other_spin_eV": 0.01, "hole_mass_mₑ": "over 50", "hole_masses_by_direction_mₑ": {"at 7° from the normal to the bc plane": 43, "at 9° from the normal to the ab plane": "over 50", "at 7° from b": "over 50"}, "hole_density_of_states_mass_mₑ": 16, "effective_density_of_valence_states_at_300_K_per_cm3": 1.5e+21, "valence_top_at": "near k = (−0.47, 0.31, 0.3)", "distance_to_the_next_valence_band_of_its_spin_eV": 0.4, "distance_to_the_valence_top_of_the_other_spin_eV": 0.46}, "structure": {"cell": {"a": 5.111, "b": 7.924, "c": 8.124, "alpha": 112.59, "beta": 92, "gamma": 98.46}, "sites": [["Cr", "1a", 0, 0, 0], ["Cr", "2i", 0.1127, 0.2556, 0.7659], ["Cr", "2i", 0.3711, 0.5874, 0.3476], ["P", "2i", 0.1296, 0.1941, 0.4193], ["P", "2i", 0.3606, 0.6939, 0.9711], ["O", "2i", 0.044, 0.0039, 0.2635], ["O", "2i", 0.0941, 0.7487, 0.4552], ["O", "2i", 0.1971, 0.6556, 0.1137], ["O", "2i", 0.2656, 0.8358, 0.9149], ["O", "2i", 0.2354, 0.3363, 0.3482], ["O", "2i", 0.3356, 0.1759, 0.5579], ["O", "2i", 0.3248, 0.504, 0.8024], ["O", "2i", 0.3419, 0.2519, 0.9611]], "relaxed_in": "r²SCAN+U (U = 1 eV on Cr)", "starting_structure": "a calculated one from the Materials Project"}, "ground_state": {"method": "r²SCAN+U", "program": "dft", "energy_above_hull_meV_per_atom": 45, "magnetic_order": "ferrimagnetic", "kind_of_order_is_decided_in_this_method": false}, "notes_on_the_results": {"notes": ["Electrons, whose edge lies at a point near k = (0.17, −0.37, 0.07): 73 mₑ at 19° from b, 170 at 21° from [10−1] and 230 at 18° from [111], with a harmonic mean of 130. Their density-of-states mass, that of one band with both spins which would hold as many carriers as all their valleys do, is 24.9 mₑ. At the edge's own wavevector, the next band of its spin lies 0.13 eV higher. Among the states within 0.1 eV of the edge, that vertical distance falls to about 0.09 eV. The other spin's edge lies about 0.01 eV higher.", "Holes, whose edge lies at a point near k = (−0.47, 0.31, 0.3): 42.7 mₑ at 7° from the normal to the bc plane, 210 at 9° from the normal to the ab plane and 350 at 7° from b, with a harmonic mean of 97. Their density-of-states mass, that of one band with both spins which would hold as many carriers as all their valleys do, is 15.5 mₑ. At the edge's own wavevector, the next band of its spin lies 0.45 eV lower. Among the states within 0.1 eV of the edge, that vertical distance falls to about 0.40 eV. The other spin's edge lies about 0.46 eV lower.", "HSE06 puts the conduction bottom at zone-boundary point k = (0, 0.5, 0), so the electrons' masses may differ from these.", "The gap of these bands, 1.33 eV, is well under HSE06's, 2.80, but HSE06 can overstate the gaps of such compounds, so either may be the nearer.", "The remaining notes are on the crystal's structure and ground state.", "The magnetic order is undecided, since the lowest states are too close to rank with confidence.", "The gap depends on the order: in r²SCAN+U and on the same k-points, another state, with opposed spins and no net moment, has a gap that is 0.06 eV narrower.", "In its magnetic order, a distortion shifts atoms by up to 0.01 Å, which is averaged out in the structure that is given."], "on_the_method": {"known_error": "We have no test on magnets or on bands as narrow as its electrons' and holes', whose masses depend strongly on the functional and the U, and whose real carriers often hop as small polarons."}}, "run_times": {"this_property": ["r²SCAN+U single point with band energies, 5 runs (25 atoms, 160 k-points, spin-polarised): from 61 s (bands at 2 k-points) to 2.6 min (bands at 101 k-points) on 16 vCPUs (AMD EPYC), summing to 9.7 min.", "BoltzTraP2, band interpolation and Boltzmann transport (25 atoms, 8 bands, 101 irreducible k-points): 5 s on 4 vCPUs (AMD EPYC).", "Together these used 2.6 vCPU-hours."]}}